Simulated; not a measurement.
{"material": "amorphous SiO₂/largely crystalline HfO₂ with an oxide layer of 50% Ba and 50% P", "family": "dipole layers between amorphous silica and largely crystalline hafnia", "design": {"dopant": "P", "codopant": "Ba", "share": 50}, "added_cations_1e14_per_cm2": {"Ba": 3.63, "P": 3.63}, "method": "Learned potentials made this structure. NEP89 quenched the two films, and PET-MAD relaxed them, and then, with every mass set to 25 u, melted the middle of the stack at 5000 K, held it at 3200 K for 4.5 ps, cooled it to 1400 K in 9 ps and then to 100 K, and relaxed it. r²SCAN at 500 eV (PAW, Γ point, dipole correction) then relaxed it for up to 12 steps, towards 0.12 eV/Å. Atoms tagged 0 stayed where the potentials put them, and those tagged 2 moved as one body. The undoped stacks' and crystalline oxides' values were calculated beforehand in the DFT code, with the same PAW files. A threshold shift is the vacuum step of a blank, which is the same stack with a layer of HfO₂, less this stack's. In trials with P alone, no chain of bonds joined the silica to the hafnia in 3 of 16 cells. The shift of such a cell is that of two separate faces with the oxide between them, and not of a bonded gate stack.", "check_against_measurements": "This method missed its check: for six elements, differences between mean shifts were 0.32 V off, where 0.25 was allowed and predicting no change gives 0.44. That supports a large change's direction, and not its size. The other quantities are unchecked. No measured shift was compared for Ba. No measured shift was compared for P.", "limits": "There is no silicon channel, gate metal or fixed charge, and the layer was put at the interface by hand. The potentials have no explicit long-range electrostatics. PET-MAD's energies favour large dipoles more than r²SCAN's do, so it probably exaggerates differences between layers. The slab's free faces can set its gap. The melt's height is fixed by an assumed volume for each oxide, which the added thickness mostly repeats.", "note": "This is one small glass. Its step scatters from glass to glass by 0.6 to 1.2 V, depending on the layer, so only the mean of many is a prediction. A state's shares are as the DFT code divides it among the atoms, and another division would give other shares.", "zero_of_the_shifts": "The blank only adds HfO₂ to HfO₂, which should shift nothing, yet its vacuum step lies 0.26 ± 0.05 V from that of the stack with no layer, for an unknown cause. So the zero of these shifts is unsure by about that much, and those from the blank were mostly more negative than the measured ones.", "threshold_shift_of_all_cells_V": {"mean": -0.84, "standard_error": 0.082, "cells": 128, "mean_from_the_stack_with_no_layer": -0.575}, "r2SCAN": {"vacuum_step_hafnia_less_silica_eV": -1.048, "slab_gap_eV": 3.075, "highest_filled_state_shares": {"O": 0.96, "Si": 0.0, "Hf": 0.0, "Ba": 0.02, "P": 0.02}, "lowest_empty_state_shares": {"O": 0.4, "Si": 0.0, "Hf": 0.6, "Ba": 0.0, "P": 0.0}, "threshold_shift_V": -0.807, "largest_force_left_eV_per_angstrom": 0.099, "dopants": {"Ba": {"effective_coordination_number": 5.85, "oxygen_bond_angstrom": 2.76, "share_of_its_oxygens_on_Si": 0.35, "share_of_its_oxygens_on_Hf": 0.35}, "P": {"effective_coordination_number": 3.88, "oxygen_bond_angstrom": 1.542, "share_of_its_oxygens_on_Si": 0.0, "share_of_its_oxygens_on_Hf": 0.56}}, "Si_O_Si_bridges": 48, "oxygens_on_one_Si": 1, "O_O_bonds": 0}, "structure_from_the_learned_potentials": {"cell_angstrom": [10.5, 10.5, 30.0], "elements": "O O O O O O O O O O Si O O Si O Si O Si Si Si O O Si O Si Si O O O O O O O O O Si Si Si Si O O O O Si Si Si Si O O O O O O Si O Si Si Si O Si Si O O O Si O O O O O O O Hf O O Hf O O O Hf Hf O Hf O Hf Hf Hf Hf O Hf O O Hf O O O Hf Hf Hf O O O O O O O O O O O O Hf Hf O Hf Hf O O O Hf O O Hf O O O O O Hf O O O O O O Hf O O Hf O O O O Hf O O Ba P Ba O P O Ba O O Ba O P P O O O O O O O", "tags": "0000001010011001100101110011100000010111111100110101001010111010101111111112112222111122112121221122222111122212112212111111212121221221221122221111111111111111111111", "positions_angstrom": [[5.554, 1.892, 6.211], [6.562, 4.452, 5.703], [10.26, 9.547, 7.648], [0.335, 1.472, 8.767], [4.855, 10.169, 7.575], [3.696, 0.195, 5.235], [9.225, 8.898, 11.602], [0.95, 10.071, 5.322], [3.352, 8.896, 13.252], [6.982, 8.707, 7.676], [5.445, 3.518, 6.505], [2.948, 6.256, 12.627], [6.302, 1.662, 10.476], [2.313, 3.588, 6.139], [0.058, 5.784, 7.914], [3.593, 7.051, 9.554], [1.084, 8.042, 12.257], [0.138, 5.9, 6.299], [1.889, 1.726, 8.371], [2.675, 7.808, 12.248], [4.656, 7.613, 8.481], [2.215, 6.68, 8.816], [3.327, 10.434, 12.698], [7.902, 3.512, 9.424], [2.177, 0.62, 5.695], [10.296, 10.442, 8.977], [7.254, 3.711, 11.94], [1.084, 2.564, 11.94], [8.812, 1.805, 11.357], [8.821, 9.131, 5.618], [3.919, 3.954, 6.047], [5.776, 3.847, 8.095], [0.394, 7.495, 5.95], [2.238, 0.575, 7.303], [6.264, 9.827, 5.435], [6.023, 0.204, 11.12], [7.304, 8.705, 6.063], [2.064, 3.268, 10.819], [0.87, 5.896, 9.292], [0.962, 8.136, 17.304], [8.885, 0.028, 9.732], [6.685, 5.616, 10.244], [3.312, 8.093, 10.772], [3.968, 5.255, 11.822], [7.601, 5.665, 6.145], [6.919, 4.729, 8.899], [8.909, 0.113, 11.416], [4.799, 0.318, 12.206], [7.612, 5.646, 7.768], [4.079, 5.695, 10.265], [9.173, 5.46, 5.699], [10.239, 0.346, 12.603], [2.057, 3.175, 7.686], [10.387, 9.056, 6.106], [0.664, 9.425, 9.946], [5.102, 0.3, 6.091], [6.909, 5.307, 11.881], [5.566, 8.991, 8.441], [1.26, 4.513, 10.111], [1.186, 1.031, 12.488], [7.59, 2.646, 10.769], [7.103, 7.134, 5.608], [5.385, 5.376, 12.549], [1.957, 2.213, 5.272], [0.079, 8.303, 10.986], [1.336, 4.87, 5.789], [5.745, 9.584, 9.959], [7.931, 6.139, 12.737], [3.304, 3.787, 11.736], [10.489, 6.829, 10.285], [2.609, 2.12, 9.789], [7.346, 10.343, 12.01], [4.904, 2.868, 19.341], [10.179, 1.47, 19.119], [8.451, 6.926, 20.897], [1.316, 7.206, 23.233], [6.495, 6.879, 19.166], [8.3, 4.383, 20.82], [8.316, 5.84, 24.709], [10.066, 4.541, 24.338], [4.818, 1.956, 23.236], [4.818, 5.837, 24.705], [10.072, 5.441, 20.594], [8.032, 9.639, 20.595], [1.223, 2.835, 19.376], [8.19, 8.167, 19.227], [6.564, 9.789, 24.335], [6.569, 4.544, 24.336], [1.371, 4.346, 20.811], [6.511, 0.403, 20.695], [6.564, 8.317, 22.943], [7.915, 1.138, 15.334], [1.315, 1.955, 23.237], [4.784, 4.36, 20.768], [1.315, 8.646, 24.758], [8.314, 0.588, 24.712], [4.693, 8.062, 19.347], [10.034, 0.2, 20.642], [10.064, 9.791, 24.336], [3.067, 3.066, 22.951], [10.066, 3.067, 22.95], [8.313, 8.646, 24.755], [4.819, 3.397, 24.762], [3.031, 6.886, 19.228], [1.362, 9.662, 20.92], [4.789, 6.895, 21.106], [9.948, 2.621, 15.255], [4.812, 0.587, 24.708], [10.066, 8.316, 22.946], [3.066, 8.318, 22.946], [3.064, 1.648, 19.175], [8.315, 7.205, 23.23], [3.061, 5.517, 20.673], [3.003, 9.426, 19.006], [4.815, 7.205, 23.231], [3.067, 4.541, 24.338], [1.313, 1.663, 21.1], [1.317, 5.836, 24.706], [5.076, 10.204, 16.348], [6.572, 5.466, 20.604], [1.24, 6.9, 21.08], [6.569, 4.13, 18.975], [1.378, 8.211, 19.441], [2.348, 0.842, 13.759], [8.317, 3.398, 24.762], [10.032, 9.115, 19.351], [10.063, 5.788, 22.75], [8.335, 1.647, 21.049], [8.316, 1.954, 23.237], [4.789, 1.683, 21.115], [1.315, 3.394, 24.765], [3.058, 0.539, 22.751], [6.493, 1.605, 19.132], [3.066, 5.79, 22.751], [10.062, 0.538, 22.752], [3.066, 0.28, 20.636], [4.815, 8.645, 24.759], [6.563, 0.539, 22.751], [8.328, 2.872, 19.241], [4.912, 9.643, 20.642], [1.313, 0.586, 24.71], [6.568, 5.789, 22.748], [6.569, 3.068, 22.948], [3.064, 9.792, 24.336], [6.489, 9.225, 18.247], [1.836, 3.017, 17.215], [9.828, 4.752, 13.88], [10.301, 7.109, 17.261], [6.063, 5.386, 16.239], [8.906, 7.81, 17.297], [8.5, 2.487, 15.73], [10.357, 6.103, 16.17], [8.371, 9.382, 14.424], [10.387, 6.577, 18.8], [8.402, 2.622, 17.298], [2.683, 0.39, 16.645], [4.668, 7.891, 17.284], [5.736, 8.94, 16.831], [3.105, 3.896, 17.286], [3.065, 4.251, 18.868], [3.284, 5.053, 16.378], [4.405, 3.01, 17.271], [7.71, 3.732, 15.21], [6.63, 8.228, 15.837], [10.062, 4.004, 19.114], [2.219, 0.169, 11.531]]}, "structure_after_r2SCAN": {"cell_angstrom": [10.5, 10.5, 30.0], "elements": "O O O O O O O O O O Si O O Si O Si O Si Si Si O O Si O Si Si O O O O O O O O O Si Si Si Si O O O O Si Si Si Si O O O O O O Si O Si Si Si O Si Si O O O Si O O O O O O O Hf O O Hf O O O Hf Hf O Hf O Hf Hf Hf Hf O Hf O O Hf O O O Hf Hf Hf O O O O O O O O O O O O Hf Hf O Hf Hf O O O Hf O O Hf O O O O O Hf O O O O O O Hf O O Hf O O O O Hf O O Ba P Ba O P O Ba O O Ba O P P O O O O O O O", "tags": "0000001010011001100101110011100000010111111100110101001010111010101111111112112222111122112121221122222111122212112212111111212121221221221122221111111111111111111111", "positions_angstrom": [[5.554, 1.892, 6.211], [6.562, 4.452, 5.703], [10.26, 9.547, 7.648], [0.335, 1.472, 8.767], [4.855, 10.169, 7.575], [3.696, 0.195, 5.235], [9.186, 8.82, 11.506], [0.95, 10.071, 5.322], [3.353, 8.888, 13.212], [6.982, 8.707, 7.676], [5.445, 3.518, 6.505], [2.962, 6.266, 12.627], [6.297, 1.65, 10.438], [2.313, 3.588, 6.139], [0.058, 5.784, 7.914], [3.592, 7.028, 9.533], [1.074, 8.069, 12.244], [0.138, 5.9, 6.299], [1.889, 1.726, 8.371], [2.658, 7.801, 12.223], [4.656, 7.613, 8.481], [2.242, 6.624, 8.77], [3.357, 10.419, 12.642], [7.912, 3.515, 9.412], [2.177, 0.62, 5.695], [10.296, 10.442, 8.977], [7.254, 3.724, 11.88], [1.063, 2.493, 11.854], [8.769, 1.798, 11.409], [8.821, 9.131, 5.618], [3.919, 3.954, 6.047], [5.776, 3.847, 8.095], [0.394, 7.495, 5.95], [2.238, 0.575, 7.303], [6.264, 9.827, 5.435], [6.026, 0.193, 11.097], [7.304, 8.705, 6.063], [2.062, 3.246, 10.787], [0.894, 5.871, 9.273], [0.496, 7.333, 16.767], [8.888, 0.06, 9.725], [6.661, 5.633, 10.225], [3.273, 8.068, 10.738], [3.929, 5.236, 11.814], [7.601, 5.665, 6.145], [6.919, 4.729, 8.899], [8.897, 0.076, 11.407], [4.823, 0.33, 12.192], [7.612, 5.646, 7.768], [4.079, 5.678, 10.267], [9.173, 5.46, 5.699], [10.28, 0.252, 12.437], [2.057, 3.175, 7.686], [10.387, 9.056, 6.106], [0.667, 9.416, 9.926], [5.102, 0.3, 6.091], [6.862, 5.304, 11.843], [5.566, 8.991, 8.441], [1.248, 4.482, 10.088], [1.208, 0.949, 12.363], [7.577, 2.623, 10.733], [7.103, 7.134, 5.608], [5.354, 5.285, 12.551], [1.957, 2.213, 5.272], [0.086, 8.285, 10.952], [1.336, 4.87, 5.789], [5.716, 9.569, 9.954], [7.87, 6.127, 12.717], [3.258, 3.775, 11.747], [10.542, 6.806, 10.278], [2.644, 2.115, 9.766], [7.341, 10.273, 11.935], [4.421, 2.092, 18.787], [9.703, 0.707, 18.564], [7.955, 6.138, 20.352], [0.824, 6.396, 22.671], [6.023, 6.098, 18.596], [7.801, 3.597, 20.298], [7.824, 5.031, 24.147], [9.574, 3.732, 23.776], [4.326, 1.147, 22.674], [4.326, 5.028, 24.143], [9.567, 4.652, 20.054], [7.553, 8.836, 20.031], [0.724, 2.074, 18.797], [7.737, 7.379, 18.658], [6.072, 8.98, 23.773], [6.077, 3.735, 23.774], [0.893, 3.564, 20.23], [6.027, -0.404, 20.131], [6.073, 7.508, 22.381], [7.47, 0.332, 14.836], [0.823, 1.146, 22.675], [4.29, 3.568, 20.228], [0.823, 7.836, 24.196], [7.822, -0.222, 24.15], [4.213, 7.285, 18.789], [9.548, -0.568, 20.078], [9.572, 8.982, 23.774], [2.575, 2.257, 22.389], [9.574, 2.258, 22.388], [7.821, 7.837, 24.193], [4.328, 2.588, 24.2], [2.544, 6.12, 18.676], [0.866, 8.874, 20.384], [4.313, 6.099, 20.537], [9.518, 1.803, 14.886], [4.321, -0.222, 24.146], [9.574, 7.507, 22.384], [2.574, 7.509, 22.384], [2.57, 0.88, 18.624], [7.824, 6.396, 22.668], [2.579, 4.731, 20.104], [2.503, 8.65, 18.474], [4.323, 6.396, 22.669], [2.575, 3.732, 23.776], [0.821, 0.878, 20.534], [0.825, 5.027, 24.144], [4.617, 9.546, 15.938], [6.079, 4.69, 20.044], [0.74, 6.107, 20.519], [6.078, 3.363, 18.43], [0.886, 7.44, 18.914], [2.319, 0.801, 13.655], [7.825, 2.589, 24.2], [9.556, 8.385, 18.76], [9.571, 4.979, 22.188], [7.849, 0.847, 20.497], [7.824, 1.145, 22.676], [4.296, 0.886, 20.554], [0.823, 2.585, 24.203], [2.566, -0.27, 22.189], [6.003, 0.83, 18.598], [2.574, 4.981, 22.189], [9.57, -0.271, 22.19], [2.573, -0.492, 20.081], [4.324, 7.836, 24.197], [6.071, -0.27, 22.189], [7.821, 2.099, 18.714], [4.426, 8.852, 20.08], [0.821, -0.223, 24.148], [6.076, 4.98, 22.186], [6.077, 2.258, 22.386], [2.572, 8.983, 23.774], [6.065, 8.457, 17.714], [1.363, 2.271, 16.673], [9.527, 3.894, 13.542], [9.817, 6.338, 16.729], [5.615, 4.672, 15.671], [8.442, 7.068, 16.672], [8.034, 1.671, 15.247], [9.91, 5.27, 15.709], [8.11, 8.498, 14.033], [9.793, 5.856, 18.28], [7.867, 1.817, 16.803], [2.204, -0.378, 16.183], [4.203, 7.182, 16.735], [5.272, 8.248, 16.302], [2.65, 3.122, 16.72], [2.627, 3.505, 18.291], [2.835, 4.262, 15.791], [3.93, 2.219, 16.715], [7.293, 2.931, 14.692], [6.121, 7.562, 15.26], [9.556, 3.246, 18.564], [2.293, 0.135, 11.426]]}, "run_times": ["melt and quench of 2 cells with the learned potential PET-MAD, 64 runs (166 atoms): 2,567 to 7,205 s each on 4 vCPUs (AMD EPYC, Intel Xeon).", "r²SCAN relaxation, 128 runs (166 atoms): 124 to 1,775 s each on 16 vCPUs (AMD EPYC, Intel Xeon).", "HSE06 single point, 4 runs (166 atoms): 391 to 830 s each on 16 vCPUs (AMD EPYC)."]}